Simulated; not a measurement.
{"material": "Zn on α-Ga₂O₃(0001)", "family": "contacts to zinc oxide and gallium oxide", "design": {"semiconductor": "alpha-Ga2O3", "face": "(0001)", "contact": "Zn"}, "name": "Zn on α-Ga₂O₃(0001)", "semiconductor": "alpha-Ga2O3", "semiconductor_face": "(0001)", "contact": "Zn", "contact_structure": "hcp", "contact_space_group": "P6_3/mmc", "spin": "none, so any magnetic order is left out", "terminating_element": null, "segregated_element": null, "method": "Periodic cells of alternating semiconductor and contact, each with two interfaces and its own orientation of the contact, which takes the strain. The learned potential PET-MAD chose each cell's endings and arrangement. Our DFT code then relaxed all but the semiconductor's middle in r²SCAN (PAW, 480 eV). A barrier joins r²SCAN's Fermi level to the bulk's HSE06 band edges through the electrostatic potential in that middle, with spin–orbit coupling in the valence edge. It and the interface energy are means of the cell's two interfaces. The interface energy is against the bulk semiconductor and the strained contact, whose strain energy is the learned potential's, at the chemical potentials given, which are in the middle of any range that is left free, and against the pure element for any added atoms. That with no reservoir has each cell at the potentials that favour it least, of those that the two crystals allow. A relaxation has settled once its forces are under 0.12 eV/Å and the next step promises under 0.03 eV, or once they are under 0.35 eV/Å and two steps have gained under 0.03 eV.", "check_against_measurements": {"summary": "This method failed its comparison with measurements on such contacts. Against published electron barriers of 28 contacts on ZnO and β-Ga₂O₃, it was 0.57 eV off (root mean square), and 0.28 eV too low on average. The difference between two contacts was 0.75 eV off, which is worse than the 0.25 eV of predicting none, as it makes barriers vary with the metal far more than measured ones do. Compounds and interface energies are unchecked. That comparison came before the search was made to favour stoichiometric faces, and a rerun of most of its cases was still worse than predicting none. The calculated gaps of ZnO and β-Ga₂O₃ are only 2.50 and 4.19 eV, against a measured 3.35 (as quoted in Allen's thesis, University of Canterbury, 2008) and 4.88 (as quoted by Mock et al., Physical Review B 96, 245205, 2017), so hole barriers are probably too low. So these values are this method's, and aren't known to be a real contact's.", "properties": {}}, "notes": ["with one cell, the barrier is that of the arrangement found, and another search could give a different one", "every interface is clean and at 0 K; the search lets the outer 3 to 4 Å of each crystal mix, which for a reactive metal can take up most or all of the contact, as that may be only 11 Å thick", "the search is short and can miss the lowest arrangement, and the barriers have no image lowering or band bending", "the k-mesh is shifted to leave out the zone's centre, so states at a band's very edge aren't sampled; a negative barrier means that the Fermi level lies in the band, and its size is rough", "VASP supplied the band edges' small steps from the k-mesh to the true extrema, and the spin–orbit shift", "in choosing the cells, any more or less O than a stoichiometric face has was priced at whichever end of the semiconductor's range of chemical potentials favours it least"], "caution": "Some of these results are doubtful; see the notes after them.", "electron_barrier_eV": 0.51, "hole_barrier_eV": 4.12, "hse06_band_gap_eV": 4.62, "interface_energy_J_per_m2": 0.77, "interface_energy_with_no_reservoir_J_per_m2": 0.77, "values_are": "means over the cells", "cells_without_a_result": 0, "barrier_standard_error_eV": 0.27, "barrier_standard_error_is": "from the 0.27 eV by which such a contact's cells usually scatter", "chemical_potentials_against_the_elements_eV": {"Ga": -2.59, "O": -1.72, "Zn": 0.0}, "cells": [{"contact_face": "(0001)", "contact_strains_percent": [-5.2, -5.2], "area_angstrom2": 43.0, "formula": "Ga36O54Zn52", "electron_barrier_eV": 0.51, "hole_barrier_eV": 4.12, "interface_energy_J_per_m2": 0.77, "k_mesh": [6, 4, 1], "largest_force_eV_per_angstrom": 0.119, "relaxation_settled": true, "thickest_mixed_layer_angstrom": 0.0, "contact_atoms": 52, "contact_atoms_over_3.6_angstrom_from_the_semiconductors": 40, "structure_from_the_learned_potential": {"lattice_angstrom": [[4.984, 0.0, 0.0], [0.0, 8.633, 0.0], [0.908, -0.626, 39.026]], "species": ["Zn", "Zn", "Zn", "Zn", "Zn", "Zn", "Zn", "Zn", "Zn", "Zn", "Zn", "Zn", "Zn", "Zn", "Zn", "Zn", "Zn", "Zn", "Ga", "Ga", "O", "O", "O", "O", "O", "O", "Ga", "Ga", "Ga", "Ga", "O", "O", "O", "O", "O", "O", "Ga", "Ga", "Ga", "Ga", "O", "O", "O", "O", "O", "O", "Ga", "Ga", "Ga", "Ga", "O", "O", "O", "O", "O", "O", "Ga", "Ga", "Ga", "Ga", "O", "O", "O", "O", "O", "O", "Ga", "Ga", "Ga", "Ga", "O", "O", "O", "O", "O", "O", "Ga", "Ga", "Ga", "Ga", "O", "O", "O", "O", "O", "O", "Ga", "Ga", "Ga", "Ga", "O", "O", "O", "O", "O", "O", "Ga", "Ga", "Ga", "Ga", "O", "O", "O", "O", "O", "O", "Ga", "Ga", "Zn", "Zn", "Zn", "Zn", "Zn", "Zn", "Zn", "Zn", "Zn", "Zn", "Zn", "Zn", "Zn", "Zn", "Zn", "Zn", "Zn", "Zn", "Zn", "Zn", "Zn", "Zn", "Zn", "Zn", "Zn", "Zn", "Zn", "Zn", "Zn", "Zn", "Zn", "Zn", "Zn", "Zn"], "cartesian_positions_angstrom": [[2.492, 3.928, -15.832], [4.984, 8.245, -15.832], [2.499, 8.226, -15.552], [4.991, 3.91, -15.551], [1.249, 1.795, -14.991], [3.741, 6.111, -14.991], [1.252, 6.11, -14.985], [3.744, 1.794, -14.986], [4.979, 0.606, -12.973], [2.487, 4.923, -12.973], [4.979, 5.026, -12.881], [2.486, 0.71, -12.881], [3.747, 2.858, -12.183], [1.255, 7.175, -12.183], [3.7, 7.174, -12.172], [1.208, 2.858, -12.172], [4.977, 5.784, -10.384], [2.485, 1.467, -10.384], [4.971, 2.854, -9.729], [2.479, 7.171, -9.729], [4.176, 4.431, -9.068], [1.684, 0.115, -9.068], [4.02, 1.4, -9.008], [1.528, 5.716, -9.008], [4.211, 7.097, -8.972], [1.719, 2.78, -8.973], [4.985, 8.632, -8.123], [2.492, 4.315, -8.123], [4.984, 5.758, -7.561], [2.491, 1.442, -7.561], [0.765, 7.322, -6.76], [3.258, 3.005, -6.76], [3.25, 5.625, -6.756], [0.758, 1.308, -6.755], [3.458, 0.001, -6.753], [0.966, 4.319, -6.752], [0.001, 2.878, -5.895], [2.492, 7.194, -5.896], [4.985, 0.001, -5.293], [2.493, 4.317, -5.293], [1.738, 8.506, -4.501], [4.225, 1.57, -4.505], [1.515, 2.873, -4.508], [4.23, 4.189, -4.501], [1.733, 5.887, -4.504], [4.007, 7.189, -4.508], [2.492, 1.439, -3.657], [0.0, 5.755, -3.657], [0.0, 2.878, -3.064], [2.492, 7.194, -3.064], [0.757, 4.445, -2.24], [3.249, 2.75, -2.24], [0.979, 1.439, -2.24], [3.249, 0.128, -2.24], [0.757, 7.066, -2.24], [3.471, 5.755, -2.24], [2.492, 4.316, -1.417], [0.0, 0.0, -1.417], [2.492, 1.439, -0.823], [0.0, 5.755, -0.823], [4.228, 1.311, 0.0], [1.736, 3.006, 0.0], [4.005, 4.316, 0.0], [1.736, 5.627, 0.0], [4.228, 7.322, 0.0], [1.513, 8.633, 0.0], [0.0, 2.878, 0.823], [2.492, 7.194, 0.823], [2.492, 4.316, 1.417], [4.984, 8.633, 1.417], [3.249, 5.884, 2.24], [0.757, 4.188, 2.24], [3.471, 2.878, 2.24], [0.757, 1.567, 2.24], [3.249, 8.505, 2.24], [0.979, 7.194, 2.24], [0.0, 5.755, 3.064], [2.492, 1.439, 3.064], [0.0, 2.878, 3.657], [2.492, 7.194, 3.657], [1.732, 2.748, 4.507], [4.232, 4.444, 4.505], [1.515, 5.758, 4.501], [4.224, 7.066, 4.507], [1.739, 0.128, 4.505], [4.006, 1.442, 4.502], [2.493, 4.317, 5.293], [4.985, 8.635, 5.294], [0.0, 5.757, 5.895], [2.492, 1.44, 5.895], [0.766, 7.313, 6.75], [3.259, 2.996, 6.749], [0.756, 1.313, 6.757], [3.248, 5.629, 6.755], [3.466, 0.005, 6.759], [0.976, 4.322, 6.758], [2.494, 7.194, 7.563], [0.002, 2.879, 7.563], [-0.0, 8.634, 8.121], [2.493, 4.317, 8.121], [4.045, 7.199, 8.981], [1.554, 2.883, 8.98], [4.19, 4.184, 9.0], [1.698, 8.499, 8.999], [1.758, 5.838, 9.066], [4.249, 1.521, 9.066], [4.977, 5.733, 9.726], [2.485, 1.416, 9.726], [2.522, 7.215, 10.385], [0.03, 2.898, 10.384], [4.364, 6.843, 12.172], [1.872, 2.526, 12.172], [0.604, 4.722, 12.165], [3.096, 0.405, 12.165], [1.853, 6.862, 12.888], [4.346, 2.545, 12.888], [0.532, 0.352, 12.971], [3.024, 4.669, 12.971], [2.181, 8.517, 14.918], [4.673, 4.2, 14.918], [0.899, 2.023, 15.072], [3.391, 6.339, 15.072], [3.374, 2.036, 15.635], [0.882, 6.352, 15.637], [2.117, 4.165, 15.753], [4.609, 8.482, 15.752], [4.77, 1.454, 17.799], [2.266, 1.44, 18.208], [3.491, 7.93, 18.641], [4.759, 5.757, 18.211], [1.011, 7.899, 18.08], [2.278, 5.771, 17.8], [3.503, 3.582, 18.082], [0.999, 3.613, 18.64], [4.698, 2.735, 20.95], [2.206, 2.728, 20.816], [3.446, 0.604, 21.421], [4.698, 7.045, 20.817], [0.931, 0.588, 20.507], [2.205, 7.051, 20.951], [3.423, 4.905, 20.51], [0.954, 4.921, 21.422]]}, "structure_relaxed_in_r2scan": {"lattice_angstrom": [[4.984, 0.0, 0.0], [0.0, 8.633, 0.0], [0.697, -0.491, 38.841]], "species": ["Zn", "Zn", "Zn", "Zn", "Zn", "Zn", "Zn", "Zn", "Zn", "Zn", "Zn", "Zn", "Zn", "Zn", "Zn", "Zn", "Zn", "Zn", "Ga", "Ga", "O", "O", "O", "O", "O", "O", "Ga", "Ga", "Ga", "Ga", "O", "O", "O", "O", "O", "O", "Ga", "Ga", "Ga", "Ga", "O", "O", "O", "O", "O", "O", "Ga", "Ga", "Ga", "Ga", "O", "O", "O", "O", "O", "O", "Ga", "Ga", "Ga", "Ga", "O", "O", "O", "O", "O", "O", "Ga", "Ga", "Ga", "Ga", "O", "O", "O", "O", "O", "O", "Ga", "Ga", "Ga", "Ga", "O", "O", "O", "O", "O", "O", "Ga", "Ga", "Ga", "Ga", "O", "O", "O", "O", "O", "O", "Ga", "Ga", "Ga", "Ga", "O", "O", "O", "O", "O", "O", "Ga", "Ga", "Zn", "Zn", "Zn", "Zn", "Zn", "Zn", "Zn", "Zn", "Zn", "Zn", "Zn", "Zn", "Zn", "Zn", "Zn", "Zn", "Zn", "Zn", "Zn", "Zn", "Zn", "Zn", "Zn", "Zn", "Zn", "Zn", "Zn", "Zn", "Zn", "Zn", "Zn", "Zn", "Zn", "Zn"], "cartesian_positions_angstrom": [[2.546, 3.865, -15.8], [5.038, 8.182, -15.8], [2.552, 8.14, -15.641], [5.044, 3.824, -15.642], [1.299, 1.723, -15.001], [3.792, 6.039, -15.001], [1.3, 6.049, -14.99], [3.792, 1.732, -14.99], [5.02, 0.579, -12.999], [2.528, 4.895, -12.999], [5.025, 4.993, -12.878], [2.533, 0.677, -12.878], [3.788, 2.832, -12.172], [1.296, 7.148, -12.172], [3.745, 7.15, -12.189], [1.253, 2.834, -12.189], [4.972, 5.803, -10.38], [2.48, 1.487, -10.38], [4.97, 2.867, -9.756], [2.478, 7.183, -9.756], [4.186, 4.443, -9.018], [1.694, 0.127, -9.018], [4.016, 1.416, -8.972], [1.524, 5.732, -8.972], [4.198, 7.102, -8.929], [1.706, 2.786, -8.929], [4.981, 8.638, -8.115], [2.489, 4.322, -8.115], [4.979, 5.76, -7.57], [2.487, 1.443, -7.57], [0.758, 7.322, -6.728], [3.25, 3.005, -6.729], [3.25, 5.626, -6.724], [0.758, 1.309, -6.724], [3.456, 0.012, -6.719], [0.964, 4.328, -6.719], [-0.001, 2.881, -5.897], [2.491, 7.197, -5.897], [4.983, 0.002, -5.297], [2.491, 4.318, -5.297], [1.733, 8.505, -4.48], [4.228, 1.569, -4.482], [1.513, 2.878, -4.485], [4.226, 4.188, -4.48], [1.736, 5.886, -4.482], [4.005, 7.194, -4.485], [2.492, 1.439, -3.657], [0.0, 5.755, -3.657], [0.0, 2.878, -3.064], [2.492, 7.194, -3.064], [0.757, 4.445, -2.24], [3.249, 2.75, -2.24], [0.979, 1.439, -2.24], [3.249, 0.128, -2.24], [0.757, 7.066, -2.24], [3.471, 5.755, -2.24], [2.492, 4.316, -1.417], [0.0, 0.0, -1.417], [2.492, 1.439, -0.823], [0.0, 5.755, -0.823], [4.228, 1.311, 0.0], [1.736, 3.006, 0.0], [4.005, 4.316, 0.0], [1.736, 5.627, 0.0], [4.228, 7.322, 0.0], [1.513, 8.633, 0.0], [0.0, 2.878, 0.823], [2.492, 7.194, 0.823], [2.492, 4.316, 1.417], [4.984, 8.633, 1.417], [3.249, 5.884, 2.24], [0.757, 4.188, 2.24], [3.471, 2.878, 2.24], [0.757, 1.567, 2.24], [3.249, 8.505, 2.24], [0.979, 7.194, 2.24], [0.0, 5.755, 3.064], [2.492, 1.439, 3.064], [0.0, 2.878, 3.657], [2.492, 7.194, 3.657], [1.739, 2.742, 4.483], [4.234, 4.44, 4.484], [1.519, 5.745, 4.48], [4.231, 7.058, 4.483], [1.742, 0.124, 4.484], [4.012, 1.429, 4.48], [2.5, 4.306, 5.301], [4.992, 8.622, 5.301], [0.016, 5.738, 5.9], [2.508, 1.422, 5.9], [0.788, 7.294, 6.72], [3.28, 2.978, 6.719], [0.77, 1.293, 6.726], [3.263, 5.609, 6.726], [3.486, -0.021, 6.734], [0.994, 4.295, 6.734], [2.514, 7.166, 7.575], [0.022, 2.85, 7.575], [0.028, 8.602, 8.119], [2.52, 4.286, 8.118], [4.088, 7.152, 8.95], [1.595, 2.835, 8.95], [4.229, 4.153, 8.959], [1.737, 8.469, 8.959], [1.789, 5.821, 9.021], [4.281, 1.504, 9.021], [5.02, 5.69, 9.761], [2.528, 1.374, 9.761], [2.584, 7.194, 10.388], [0.091, 2.878, 10.388], [4.373, 6.824, 12.237], [1.881, 2.507, 12.236], [0.614, 4.698, 12.14], [3.106, 0.382, 12.14], [1.862, 6.848, 12.889], [4.354, 2.532, 12.889], [0.526, 0.334, 12.98], [3.018, 4.65, 12.98], [2.245, 8.596, 14.849], [4.737, 4.28, 14.849], [0.924, 2.094, 15.102], [3.417, 6.411, 15.102], [3.416, 2.134, 15.515], [0.924, 6.45, 15.516], [2.168, 4.246, 15.792], [4.66, 8.562, 15.792], [4.569, 1.591, 17.856], [2.051, 1.564, 17.774], [3.305, 8.071, 18.363], [4.543, 5.88, 17.774], [0.815, 8.043, 18.318], [2.077, 5.907, 17.856], [3.307, 3.726, 18.318], [0.813, 3.754, 18.363], [4.521, 2.944, 20.59], [2.028, 2.96, 20.601], [3.275, 0.832, 21.283], [4.52, 7.277, 20.601], [0.784, 0.812, 20.869], [2.029, 7.261, 20.59], [3.276, 5.129, 20.869], [0.783, 5.148, 21.283]]}}], "notes_on_the_results": {"notes": ["the learned potential has this contact's own cell up to 12% from r²SCAN's, so its choice of cells, and the strain energy that the interface energy rests on, are less sure"]}, "run_times": ["structure search with the learned potential PET-MAD (142 atoms): 812 s on 16 vCPUs (AMD EPYC).", "r²SCAN relaxation in our DFT code (142 atoms): 455 s on 16 vCPUs (AMD EPYC).", "r²SCAN single point in our DFT code (142 atoms): 924 s on 16 vCPUs (AMD EPYC)."]}